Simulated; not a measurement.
{"formula": "Cu2ZrSb2O4Se2", "space_group": "I4/mmm", "property": "electric field gradients and quadrupole couplings", "method": {"name": "r²SCAN", "program": "dft", "known_error": "In our tests on 74 crystals, 83 quadrupole couplings of various elements lay typically 10% from the measured ones, and within 25% four times in five, though small ones can be far off."}, "notes": ["The gradients are for atoms at rest. Vzz is the tensor's principal value of largest size. A coupling is the size of eQVzz/h, for the isotope's tabulated quadrupole moment Q (Stone, IAEA, INDC(NDS)-0833, 2021).", "Spin–orbit coupling is left out, which can move the gradients at and beside Sb. In our tests it moved some heavy elements' by next to nothing, and Bi's in Bi₂Se₃ by over half.", "The remaining notes are on the crystal's structure and ground state.", "r²SCAN puts Cu's and Ag's filled d levels too high, so such a compound's gap is typically 0.8 to 1.5 eV too narrow, and can close."], "caution": "Some of these results are doubtful; see the notes after them.", "values": {"sites": {"Cu": {"Vzz_1e21_V_per_m2": -0.99, "asymmetry": 0.0, "Vzz_axis": "along c", "isotope": "63Cu", "quadrupole_coupling_size_MHz": 5.28, "highest_NQR_line_MHz": 2.64}, "Zr": {"Vzz_1e21_V_per_m2": 0.93, "asymmetry": 0.0, "isotope": "91Zr", "quadrupole_coupling_size_MHz": 3.97, "highest_NQR_line_MHz": 1.19}, "Sb": {"Vzz_1e21_V_per_m2": -7.49, "asymmetry": 0.0, "isotope": "121Sb", "quadrupole_coupling_size_MHz": 98.3, "highest_NQR_line_MHz": 29.5}, "O": {"Vzz_1e21_V_per_m2": -3.2, "asymmetry": 1.0, "isotope": "17O", "quadrupole_coupling_size_MHz": 1.98, "highest_NQR_line_MHz": 0.525}, "Se": {"Vzz_1e21_V_per_m2": 9.27, "asymmetry": 0.0}}}, "structure": {"cell": {"a": 3.713, "c": 23.578}, "sites": [["Cu", "4d", 0, 0.5, 0.25], ["Zr", "2a", 0, 0, 0], ["Sb", "4e", 0, 0, 0.3941], ["O", "8g", 0, 0.5, 0.0534], ["Se", "4e", 0, 0, 0.1795]], "relaxed_in": "r²SCAN", "starting_structure": "a calculated one from the Alexandria database"}, "ground_state": {"method": "r²SCAN", "program": "dft", "energy_above_hull_meV_per_atom": 101, "magnetic_order": "none"}, "notes_on_the_results": {"notes": ["By Löwdin's projections, Cu's d orbitals hold 9.82 electrons, and dxy + dx²−y² − (dxz + dyz)/2 − dz² is 0.00, with z along the axis of Vzz. These counts move charge from anions to cations, so they compare only between sites with like neighbours, and to about 0.03 electron. A positive imbalance makes Vzz more positive, but uneven p orbitals, which aren't counted, often outweigh it.", "At Zr, Sb, O and Se, a coarser mesh of k-points may change the gradient by up to a quarter, or by 0.04 × 10²¹ V/m² where it is small.", "Where the asymmetry is near 1, Vzz's sign and axis say little."]}, "run_times": {"this_property": ["r²SCAN single point with electric field gradients (11 atoms, 1,152 k-points): 12 s on 16 vCPUs (AMD EPYC).", "r²SCAN single point with electric field gradients (11 atoms, 675 k-points): 23 s on 4 vCPUs (AMD EPYC).", "r²SCAN single point (11 atoms, 675 k-points): 31 s on 4 vCPUs (AMD EPYC).", "Together these used 6.8 vCPU-minutes."]}}